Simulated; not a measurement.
{"formula": "Sb2Te3", "space_group": "R-3m", "property": "sound speeds, the Debye temperature, and rough estimates of the thermal conductivity", "method": {"name": "Christoffel's equation for sound, starting from the crystal as relaxed in SCAN", "program": "VASP 6.6.1", "run_in": "SCAN", "by_quantity": ["Debye temperature, longitudinal speed of sound, transverse speed of sound: SCAN, from the elastic constants"], "in_general": "The elastic constants, from strained cells in the ground state's own method, give the speeds and the Debye temperature. Cahill's model gives the conductivity of a glass, and Slack's formula a rough one for the crystal, with no scattering calculated and the anharmonicity guessed from Poisson's ratio. In our test on 51 measured crystals, with r²SCAN's elastic constants, Slack's was typically off by a factor of 2.6, either way. The ground state's own program gives the stresses. Our own scripts fit the elastic constants to them, and apply the published formulas.", "caveats": ["SCAN has no long-range dispersion forces, so any speed that rests on contacts between neutral layers, chains or molecules is unsure."]}, "notes": ["SCAN has no long-range dispersion forces, so any speed that rests on contacts between neutral layers, chains or molecules is unsure."], "values": {"longitudinal_sound_speed_of_a_polycrystal_in_km/s": 2.27, "shear_sound_speed_of_a_polycrystal_in_km/s": 1.37, "Debye_mean_of_the_sound_speeds_in_km/s": 1.36, "highest_sound_speed_in_any_direction_in_km/s": 3.21, "lowest_sound_speed_in_any_direction_in_km/s": 1.01, "acoustic_impedance_of_a_polycrystal_in_MRayl": 13.9, "Debye_temperature_from_the_elastic_constants_in_K": 125, "least_lattice_thermal_conductivity_at_300_K_by_Cahill's_model_in_W/(m_K)": 0.26, "lattice_thermal_conductivity_at_300_K_by_Slack's_formula_in_W/(m_K)": 1.6}, "structure": {"cell": {"a": 4.295, "c": 31.827}, "sites": [["Sb", "6c", 0, 0, 0.3953], ["Te", "3a", 0, 0, 0], ["Te", "6c", 0, 0, 0.2181]], "relaxed_in": "SCAN", "starting_structure": "a measured one from the Crystallography Open Database"}, "notes_on_the_results": {"notes": ["Sound, from the elastic constants by VASP's SCAN: in a polycrystal 2.27 km/s lengthwise and 1.37 in shear, from a bulk modulus of 16.3 GPa, a shear modulus of 11.5 GPa and a density of 6.14 g/cm³. Its acoustic impedance is 13.9 MRayl.", "The three waves' speeds in km/s are 3.19, 1.93 and 1.01 along a; 1.34, 1.06 and 1.06 along c. Over all directions they range from 1.01 to 3.21.", "Debye temperature: 125 K, from a mean speed of 1.36 km/s, which is over the single crystal's directions and weights the slowest waves most.", "Cahill's model gives 0.26 W/(m K) at 300 K for the conductivity that its lattice would have as a glass, which is roughly the least that it could have.", "Slack's formula gives 1.6 W/(m K) at 300 K, for 5 atoms in the primitive cell and a Grüneisen parameter of 1.34, which is only guessed from Poisson's ratio, 0.21. No scattering of phonons was calculated."]}, "run_times": {"this_calculation": ["The learned potential PET-OMat, finite-difference Hessian to precondition DFT's relaxation, 5 runs (5 atoms): 12 to 13 s each on 4 vCPUs, summing to 61 s.", "VASP, SCAN relaxation in a fixed cell for the elastic constants, 5 runs (5 atoms, 16×16×16 k-mesh): from 16 min (5 steps) to 80 min (4 steps) on 32 vCPUs, summing to 4.5 h.", "VASP, SCAN single point for the elastic constants (5 atoms, 16×16×16 k-mesh): 6.0 min on 16 vCPUs (AMD EPYC).", "Together these used 146 vCPU-hours."]}}